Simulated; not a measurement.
{"material": "amorphous La₆₆Ba₃₄ oxide", "nominal_atomic_percent": {"Ba": 14.59, "La": 28.33, "O": 57.08}, "how_its_cells_were_made": "The learned potential PET-MAD-S 1.6 cooled 6 melts of about 99 atoms (starting temperature 4000 to 4200 K) at 88 to 93 K/ps, with its pressure corrected to DFT's, to 45% of their starting temperature, and then to 300 K in a few ps. VASP, in r²SCAN+rVV10 without spin, then relaxed each glass's atoms and volume at 0 K. Springs kept the hot anions from pairing. So fast a quench leaves more disorder than a real glass has, and the composition may really crystallise or unmix.", "cell": "Number 1 of 6. One cell's values scatter about the glass's.", "atoms_in_the_cell": {"Ba": 14, "La": 28, "O": 56}, "structure": {"method": "A learned potential's quench, last relaxed in r²SCAN+rVV10 by our DFT code.", "cubic_cell_side_angstrom": 12.432, "positions_angstrom": {"Ba": [[7.68, 3.47, 0.24], [11.1, 4.65, 6.03], [11.35, 1.99, 11.32], [4.8, 5.96, 10.55], [4.5, 8.44, 6.85], [9.5, 9.99, 3.66], [8.34, 3.43, 8.85], [0.41, 10.9, 1.18], [6.31, 1.29, 4.67], [11.56, 8.26, 6.84], [1.57, 8.12, 10.0], [5.56, 4.04, 7.03], [4.18, 1.99, 0.95], [0.38, 11.44, 4.76]], "La": [[8.11, 4.44, 3.84], [9.38, 0.98, 2.47], [1.77, 8.04, 4.22], [8.38, 12.1, 10.83], [12.08, 2.95, 2.77], [1.96, 5.16, 0.78], [4.03, 10.82, 3.8], [2.39, 3.16, 10.1], [5.23, 0.95, 9.84], [7.63, 10.77, 6.87], [1.96, 5.26, 6.91], [8.03, 7.0, 6.51], [2.13, 11.73, 10.11], [3.39, 8.64, 0.85], [8.37, 7.11, 9.85], [10.06, 9.23, 12.21], [4.61, 5.64, 3.79], [0.67, 1.75, 7.36], [3.87, 12.2, 6.96], [11.24, 11.48, 8.8], [7.14, 6.97, 1.16], [9.59, 1.45, 6.2], [11.09, 7.0, 3.22], [11.58, 5.13, 9.37], [2.7, 2.28, 4.23], [5.63, 9.52, 10.03], [10.61, 5.28, 0.2], [6.7, 10.41, 0.84]], "O": [[1.05, 3.39, 5.52], [10.37, 2.85, 1.14], [9.16, 5.84, 1.9], [8.65, 12.31, 4.61], [11.36, 8.75, 1.57], [9.5, 6.22, 4.8], [0.63, 10.21, 8.75], [2.79, 1.25, 8.49], [0.8, 3.81, 8.47], [10.66, 11.35, 11.15], [11.85, 9.09, 4.43], [10.29, 2.82, 4.28], [4.49, 3.53, 4.76], [2.04, 3.05, 2.12], [2.72, 9.79, 5.51], [3.64, 4.02, 11.92], [5.57, 8.46, 12.18], [12.19, 5.27, 1.99], [4.27, 11.23, 9.03], [0.38, 4.3, 11.43], [3.31, 6.64, 5.53], [7.57, 2.38, 2.64], [0.23, 6.5, 5.12], [3.58, 4.54, 8.65], [9.87, 4.02, 10.77], [2.13, 10.14, 11.84], [6.95, 8.88, 8.07], [7.9, 3.17, 5.95], [2.11, 0.57, 5.69], [8.1, 9.52, 10.92], [7.49, 5.92, 11.62], [2.95, 6.81, 2.45], [3.28, 1.08, 11.25], [8.99, 9.18, 5.99], [6.28, 5.13, 2.23], [7.03, 5.77, 8.46], [9.87, 6.35, 8.04], [5.65, 1.2, 7.53], [10.62, 2.82, 7.82], [0.23, 0.68, 9.59], [2.66, 6.91, 11.95], [10.5, 7.14, 11.04], [5.21, 9.56, 2.37], [8.84, 12.12, 8.41], [4.01, 8.08, 9.26], [4.19, 0.64, 3.25], [8.53, 11.95, 0.85], [6.1, 11.61, 11.23], [0.55, 6.58, 8.16], [11.83, 0.52, 2.67], [6.48, 5.97, 5.15], [7.26, 1.85, 10.69], [5.6, 11.01, 5.7], [11.5, 0.08, 6.66], [2.18, 9.9, 2.61], [8.36, 8.95, 1.52]]}}, "density": {"method": "The volume that VASP's r²SCAN+rVV10 gave after the learned potential's quench.", "known_error": "It was 4% from the measured density (root mean square) in 45 oxide glasses and dense films.", "g_per_cm3": 5.8}, "thermal_conductivity": {"method": "Calculated by the harmonic theory of Allen and Feldman, in r²SCAN+rVV10 without spin, by our plane-wave PAW DFT code. That relaxed the cell's atoms again at its volume, to 0.003 eV/Å, and found its force constants by perturbation theory, at 500 eV and Γ. They were interpolated to 4×4×4 wavevectors, with the long-ranged forces of the Born charges. A mode's diffusivity sums its couplings to the others by the heat flux, and we gave that sum's delta function a Gaussian's standard deviation of 0.71 meV, which is four spacings of the lower half of the modes. The modes have Bose–Einstein statistics, and the structure is frozen at every temperature. Anharmonicity, the long free paths of sound waves, any electrons' heat and a film's interfaces are left out.", "known_error": "It usually reads low, and it failed its check on films. For about 55 bulk oxide glasses at room temperature, it gave a median 0.8 of the measured value, and 0.65 to 1.1 for eight in ten. About a quarter of those were measured as diffusivities, which we multiplied by our own heat capacities. For 19 oxide and nitride films the median was 0.8 too, but that range was 0.5 to 1.6, and it predicted the changes between one laboratory's films no better than assuming none. In–Zn and In–Ga–Zn oxides read 0.45 to 0.75, and no oxide of Hf or Zr could be checked. Other temperatures are nearly unchecked, and the cold values can be much lower still, as Si₃N₄'s was at 100 K.", "at_300_k_w_per_m_k": 0.614, "along_x_y_and_z_at_300_k_w_per_m_k": [0.611, 0.585, 0.647], "by_temperature_w_per_m_k": {"100 K": 0.402, "150 K": 0.5, "200 K": 0.557, "250 K": 0.592, "300 K": 0.614, "400 K": 0.639, "500 K": 0.651, "600 K": 0.659}}, "dielectric_response": {"method": "Perturbation theory in r²SCAN+rVV10 by our DFT code, on a shifted 2×2×2 mesh, with the ions' part from the harmonic modes at Γ. One soft mode can dominate that part in a cell.", "known_error": "These weren't themselves checked against measurements. In 356 oxide cells both constants were a median 2% above those of a method in VASP, whose static constant erred by about 25% against measured oxides. That one was 1.6 to 1.8 times too high for five of nine films with much La or Zr, and only 0.4 to 0.6 of the four highest measured constants, those of Nb₂O₅, SrTa₂O₆, LaLuO₃ and a bismuth borate.", "electronic_dielectric_constant": 4.03, "static_dielectric_constant": 22.7, "mean_born_charges_e": {"Ba": 2.67, "La": 3.91, "O": -2.62}}, "run_times": ["r²SCAN+rVV10 relaxation, perturbation theory with a field and Allen–Feldman sums in our DFT code (98 atoms): 728 s on 16 vCPUs (AMD EPYC)."]}